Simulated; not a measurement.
{"formula": "MgV2O4", "space_group": "C2/c", "property": "band gap", "method": {"name": "HSE06, without phonons or spin–orbit coupling", "program": "dft", "known_error": "In our tests on seven magnetic oxides of Ti or V, HSE06's gap was 0.9 to 2.2 eV wider than the measured one."}, "notes": ["Whether the gap is direct is judged in the zone of the magnetic cell, which is twice as large as the crystal's primitive cell and folds its bands.", "Excitations within a partly filled d shell can absorb light far below this gap.", "The remaining notes are on the crystal's structure and ground state.", "r²SCAN+U can choose the wrong magnetic order, or give one to a crystal that really has none.", "With a U, an order of the d orbitals can distort a crystal far more than it really does."], "structure": {"cell": {"a": 8.364, "b": 8.391, "c": 5.933, "beta": 134.43}, "sites": [["Mg", "4c", 0.25, 0.25, 0], ["V", "4a", 0, 0, 0], ["V", "4e", 0, 0.3701, 0.25], ["O", "8f", 0.0021, 0.2375, 0.5124], ["O", "8f", 0.2363, 0.0027, 0.9899]], "relaxed_in": "r²SCAN+U (U = 1 eV on V)", "starting_structure": "a calculated one from the Alexandria database"}, "values": {"band_gap_eV": 2.63, "gap_type": "indirect", "least_direct_gap_eV": 2.78, "sizes_of_the_largest_moments_within_atomic_spheres_μB": {"V": 1.53}}, "measured": ["Measured on MgV2O4 (tetragonally distorted spinel, I-4m2): ordered moment 0.47 μB (for V, neutron diffraction)."], "ground_state": {"method": "r²SCAN+U", "program": "dft", "energy_above_hull_meV_per_atom": 64, "band_gap_eV": 1.19, "magnetic_order": "antiferromagnetic"}, "notes_on_the_results": {"notes": ["The remaining notes are on the crystal's structure and ground state.", "The crystal's structure is within 0.1 Å of space group Imma.", "The crystal's relaxation began in space group Imma with 14 atoms in the primitive cell, and didn't keep that symmetry.", "The crystal lies 64 meV per atom above another structure of this formula, one from the Materials Project in space group I4_1/a."]}, "run_times": {"this_property": ["HSE06 single point with band energies (28 atoms, 24 k-points, bands at 5 k-points, spin-polarised): 89 s on 16 vCPUs (AMD EPYC)."]}}